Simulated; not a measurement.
{"formula": "Mg(OH)F", "space_group": "Pnma", "property": "surface energy and band edges", "of": {"face": "(1 0 0)", "termination": "F, with Mg at 0.76 Å beneath it as cut"}, "method": {"name": "r²SCAN on a slab, with HSE06 for the band edges that are marked so", "program": "dft", "known_error": "In our tests on ten faces, ionisation energies were on average 0.4 eV off in HSE06 and 0.8 in r²SCAN, and up to 1.1 and 1.7 too low (MgO), and seven faces' affinities 0.3 and 0.4 eV off on average, and up to 0.9 and 1.2; the surface energy is untested."}, "notes": ["The cut breaks 14.1 Mg–F (2.01 Å) bonds per nm², for the two new faces together.", "The slab is bare and stoichiometric. A learned potential (PET-OMat) chose its cut and starting positions, from which r²SCAN relaxed it, with its middle held. A reconstruction may have been missed.", "The remaining notes are on the crystal's structure and ground state.", "The gap in r²SCAN is typically 20 to 30% too narrow, by our tests."], "values": {"surface_energy_J_per_m2": 0.79, "ionisation_energy_eV": 7.51, "electron_affinity_eV": 1.78, "ionisation_energy_hse06_eV": 8.39, "electron_affinity_hse06_eV": 1.5, "gap_at_face_eV": 5.73, "tensile_surface_stress_averaged_over_directions_N_per_m": 0.5, "outer_atoms_move_out_from_slab_middle_A": {"F": -0.06}}, "structure": {"cell": {"a": 10.104, "b": 3.083, "c": 4.614}, "sites": [["Mg", "4c", 0.1321, 0.25, 0.0072], ["O", "4c", 0.4528, 0.25, 0.2823], ["H", "4c", 0.4349, 0.25, 0.0777], ["F", "4c", 0.2923, 0.25, 0.7474]], "relaxed_in": "r²SCAN", "starting_structure": "a measured one from the Crystallography Open Database", "slab": {"atoms": 48, "thickness_A": 30.3, "surface_cell": {"a": 3.08, "b": 4.61, "gamma": 90.0}}}, "ground_state": {"method": "r²SCAN", "program": "dft", "energy_above_hull_meV_per_atom": 0, "magnetic_order": "none"}, "notes_on_the_results": {"notes": ["Another cut of this face gives 0.77 J/m²."]}, "run_times": {"this_property": ["The learned potential PET-OMat, first guess at the structure, which DFT may not use (16 atoms): 7 s on 4 vCPUs (AMD EPYC).", "The learned potential PET-OMat, screening and relaxations of candidate slabs, 3 runs (at most 128 atoms): from 91 s (1 face) to 16 min (13 faces) on 16 vCPUs (AMD EPYC), summing to 20 min.", "r²SCAN relaxation in a fixed cell, 8 runs (cell with vacuum): from 10 s (32 atoms, 24 k-points, 5 steps) to 40 s (80 atoms, 12 k-points, 7 steps) on 16 vCPUs (AMD EPYC), summing to 2.9 min.", "r²SCAN single point, 9 runs: from 6 s (16 atoms, 84 k-points) to 36 s (48 atoms, 14 k-points, cell with vacuum) on 4 vCPUs (AMD EPYC), summing to 2.4 min.", "r²SCAN single point, 6 runs (cell with vacuum): from 6 s (32 atoms, 35 k-points) to 21 s (80 atoms, 14 k-points) on 16 vCPUs (AMD EPYC), summing to 80 s.", "r²SCAN single point with band energies, 4 runs (cell with vacuum): from 16 s (48 atoms, 35 k-points, bands at 37 k-points) to 49 s (80 atoms, 14 k-points, bands at 23 k-points) on 16 vCPUs (AMD EPYC), summing to 2.4 min.", "r²SCAN single point with band energies, 2 runs (16 atoms, bands at 1 k-point): 5 s (32 k-points) and 6 s (64 k-points) on 4 vCPUs (AMD EPYC).", "HSE06 single point, 5 runs: from 7 s (16 atoms, 32 k-points) to 58 s (48 atoms, 8 k-points, cell with vacuum) on 16 vCPUs (AMD EPYC), summing to 2.6 min.", "Together these used 8.0 vCPU-hours.", "These runs were for 4 cuts of its faces together."]}}